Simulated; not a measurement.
{"formula": "Ba3SrPd8", "space_group": "R3m", "property": "optical response and colour of a metal", "method": {"name": "r²SCAN", "program": "dft", "known_error": "In our tests on 21 metals, its reflectance near 633 nm missed the measured one by 4 percentage points in the median, but by 19 to 28 in copper, TiN and AuAl₂, and in an earlier test by 38 in VN."}, "notes": ["The spectrum is that of independent particles, without local fields or spin–orbit coupling. The free electrons' damping isn't calculated, but taken as 0.1 eV. The transitions between bands are smeared by 0.1 eV, and their lifetimes, which would smooth peaks and dips, are left out.", "A reflectance is a flat surface's at normal incidence, and the colour is that of its mirror reflection in daylight. They and ε are means over polarisations. The film is free-standing and has that mean ε, and the sunlight is AM1.5G. The sphere is far smaller than the wavelength, and a value for a range is a mean over photon energy.", "The lowest plasmon is taken as the first energy at which ε₁ rises through zero with an ε₂ under 2, or under 5 if that zero is sharp. The strongest peak of energy loss can lie far higher. Over 8 eV ε₁ often grazes zero, so the plasmon can be many eV wide, and another zero could have counted. Its energy hasn't been tested against measurement."], "structure": {"cell": {"a": 5.639, "c": 27.646}, "sites": [["Ba", "3a", 0, 0, 0], ["Ba", "3a", 0, 0, 0.125], ["Ba", "3a", 0, 0, 0.5004], ["Sr", "3a", 0, 0, 0.6254], ["Pd", "3a", 0, 0, 0.3124], ["Pd", "3a", 0, 0, 0.8128], ["Pd", "9b", 0.1665, 0.8335, 0.8971], ["Pd", "9b", 0.1673, 0.8327, 0.395]], "relaxed_in": "r²SCAN", "starting_structure": "a calculated one from the Alexandria database"}, "values": {"unscreened_plasma_energy_of_free_electrons_eV": 2.15, "polarisation_of_plasmon_and_onset": "none, as they are those of the mean ε", "lowest_plasmon_eV": 8.06, "interband_onset_eV": null, "reflectance_percent": {"450 nm": 43, "550 nm": 52, "633 nm": 54, "650 nm": 54}, "permittivity_at_633_nm": {"ε1": 4.3, "ε2": 24}, "interband_ε2": {"0.5 eV": 15, "0.75 eV": 19, "1 eV": 17, "1.25 eV": 18, "1.5 eV": 23, "2 eV": 23, "3 eV": 12, "5 eV": 7.2}, "colour_CIELAB": {"L*": 77, "a*": -3, "b*": 8, "C*": 9}, "sunlight_absorbed_by_an_opaque_piece_percent": 50, "daylight_through_a_10_nm_film_percent": 23, "width_of_hyperbolic_range_eV": 0.0, "absorption_of_a_small_sphere_in_water_um2_per_um3": {"400 to 700 nm": 15, "700 to 1350 nm": 3.7}, "mean_interband_ε2_from_800_to_2500_nm": 19}, "ground_state": {"method": "r²SCAN", "program": "dft", "energy_above_hull_meV_per_atom": 7, "magnetic_order": "none"}, "notes_on_the_results": {"notes": ["The free electrons' plasma energy is 2.15 eV (2.1 across c and 2.2 along c). The mean ε₁ first rises through zero at 0.35 eV, but with an ε₂ of 24 that is too damped to count as a plasmon. The lowest zero that is sharp, or has little loss, is the plasmon at 8.06 eV. By axis, the lowest plasmons are: none under 8 eV (a zero at 0.33 eV is too damped) across c and 7.99 eV (a zero at 0.37 eV is too damped) along c.", "Up to 8 eV, the mean ε₂ of the transitions between bands has a local peak of 25 at 1.8 eV. It is already over 1 at 0.3 eV, the lowest energy that is looked at, so no onset is given. A clear window, in which it stays under 1 just above the plasmon, is looked for only where the plasmon lies under 5 eV.", "The absorption of a small sphere of it in water has no strong, clear peak between 0.5 and 5 eV, but rises to 73 μm² per μm³ by 5 eV. The sphere's plasmon needs ε₁ near −3.5 and a small ε₂."]}, "run_times": {"this_property": ["r²SCAN single point with independent-particle optics (12 atoms, 256 k-points, 226 bands, k·p interpolation between the k-points): 2.4 min on 4 vCPUs (AMD EPYC)."]}}